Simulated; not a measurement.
{"formula": "VMoO5", "space_group": "P4/n", "property": "a magnetic insulator's quasiparticle gap, and each spin's band edges", "method": {"name": "spin-polarised G₀W₀, starting from the crystal as relaxed in r²SCAN+U+rVV10 (U = 1 eV on V and 2.7 eV on Mo)", "program": "VASP 6.6.1; our DFT code", "settings": {"start": "HSE06"}, "as_run": ["G₀W₀ from HSE06, by VASP, on its structure and magnetic order from r²SCAN+U+rVV10, with the screening's full dependence on frequency and without spin–orbit coupling or phonons. The d orbitals of V are filled as in the ground state, but neither HSE06 nor G₀W₀ has a U.", "The shifts are those of like states in self-consistent r²SCAN+U, at the edges' k-points and others near them in energy. That run has a U of 4 eV, starts from the collinear filling of the d orbitals, and tries no other."], "by_quantity": ["band gap, least direct gap: G₀W₀ from HSE06", "band gap: G₀W₀ from HSE06 with spin–orbit coupling"], "spin_orbit_shift_from": {"band gap": "r²SCAN+U"}, "in_general": "One step of many-body perturbation theory corrects each spin's band edges, in the ground state's magnetic order. Multiplets and phonons are left out, as is spin–orbit coupling unless named. Against 15 magnets' measured, mostly optical gaps, G₀W₀ from r²SCAN missed by 0.35 eV on average. From HSE06 it was near for Mn²⁺, and otherwise 0.8–1.8 eV too wide. In one more, nearly gapless in r²SCAN, both were far too narrow. VASP calculates every self-energy. Our own scripts extrapolate its results in mesh and basis, carry the basis's effect from state to state by a fit, interpolate between k-points, and add spin–orbit shifts from r²SCAN+U, or else PBEsol+U.", "caveats": ["In tests on several magnets, a second GW code with other pseudopotentials gave gaps up to 0.6 eV wider or narrower, which the stated numerical error doesn't cover."]}, "structure": {"origin_choice": 2, "cell": {"a": 6.552, "c": 4.127}, "sites": [["V", "2c", 0.25, 0.25, 0.3434], ["Mo", "2a", 0.25, 0.75, 0], ["O", "2c", 0.25, 0.25, 0.7325], ["O", "8g", 0.0367, 0.6911, 0.7563]], "relaxed_in": "r²SCAN+U+rVV10 (U = 1 eV on V and 2.7 eV on Mo)", "starting_structure": "a measured one from the Crystallography Open Database"}, "values": {"band_gap_by_G₀W₀_from_HSE06_in_eV": 3.63, "least_direct_gap_within_one_spin_by_G₀W₀_from_HSE06_in_eV": 3.63, "splitting_of_the_conduction_edge_between_the_spins_by_G₀W₀_from_HSE06_in_eV": 0, "splitting_of_the_valence_edge_between_the_spins_by_G₀W₀_from_HSE06_in_eV": 0, "edges_in_opposite_spins_by_G₀W₀_from_HSE06": false, "band_gap_of_the_HSE06_run_from_which_G₀W₀_starts_in_eV": 3.16, "margin_from_the_conduction_edge_up_to_the_lowest_empty_d_level_by_G₀W₀_from_HSE06_in_eV": 0, "band_gap_by_G₀W₀_from_HSE06_with_spin–orbit_coupling_in_eV": 3.62, "splitting_of_the_conduction_edge_between_the_spins_by_G₀W₀_from_HSE06_with_spin–orbit_coupling_in_eV": 0, "margin_from_the_conduction_edge_up_to_the_lowest_empty_d_level_by_G₀W₀_from_HSE06_with_spin–orbit_coupling_in_eV": 0}, "notes_on_the_results": {"notes": ["G₀W₀ from HSE06, by VASP, on its structure and magnetic order from r²SCAN+U+rVV10, with the screening's full dependence on frequency and without spin–orbit coupling or phonons. The d orbitals of V are filled as in the ground state, but neither HSE06 nor G₀W₀ has a U.", "Band gap by G₀W₀: 3.63 eV, direct, at M. Other k-points, in another valley or along a flat band, lie so near an edge in energy that whether the gap is direct is too close to tell.", "By their charge within the atoms' spheres, the states at the top are 67% V d and 16% O p, and those at the bottom 32% V d, 32% Mo d and 15% O p. In these runs HSE06's own gap is 3.16 eV. The electrons' permittivity ε∞, in the RPA on HSE06's orbitals, is 3.7 on the finest mesh. The quasiparticles' weights Z are 0.75 at the top and 0.78 at the bottom.", "Convergence: meshes of 8 and 12 k-points, with the screening and the empty bands cut off at 100 eV, put the two edge states 3.68 eV apart. Extrapolating the mesh changes that by +0.01 eV, and extrapolating the basis by −0.07 eV. These steps are numerical, and only their sum is G₀W₀'s gap. The basis's effect was found by G₀W₀ from r²SCAN+U on a coarse mesh, with cutoffs of up to 330 eV, and carried to these states by a fit on their orbitals. The gap's numerical error is about ±0.13 eV, mostly from the basis.", "With spin–orbit coupling and the spins along c, the gap is 3.62 eV. The shifts are those of like states in self-consistent r²SCAN+U, at the edges' k-points and others near them in energy. That run has a U of 4 eV, starts from the collinear filling of the d orbitals, and tries no other."], "on_the_method": {"caveats": ["The gap's numerical error is about ±0.13 eV, mostly from the basis."], "uncertainty_of_the_calculation": {"band gap": "0.13 eV"}}}, "run_times": {"this_calculation": ["Our DFT code, r²SCAN+U+rVV10 single point with band energies (14 atoms, 192 k-points, bands at 2 k-points, spin-polarised): 18 s on 16 vCPUs (AMD EPYC)."]}}